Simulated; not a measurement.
{"formula": "Sc3TaRu4", "space_group": "I4/mmm", "property": "plasma frequency and Fermi velocity", "method": {"name": "r²SCAN", "program": "The DFT code and BoltzTraP2 26.3.1", "known_error": "In our tests on 28 metals, its plasma frequencies missed the measured ones by 13% in the median and were mostly too high, most of all in the magnets Fe and FeSn, at 1.7 and 2.6 times the measured."}, "notes": ["BoltzTraP2 interpolated the bands from 2616 irreducible k-points. The sums over the Fermi surface are at 300 K, without spin–orbit coupling. The plasma frequency is Drude's, unscreened. All electrons are taken to have one mean free path λ, which isn't calculated. Correlations that make electrons heavier are left out."], "values": {"plasma_frequency_eV": 5.76, "rms_fermi_velocity_1e5_m_per_s": 7.01, "resistivity_times_mean_free_path_1e-16_ohm_m2": 11.1, "lowest_plasma_frequency_eV": 5.57, "highest_plasma_frequency_eV": 5.86, "resistivity_times_mean_free_path_along_best_axis_1e-16_ohm_m2": 10.6, "resistivity_times_mean_free_path_along_worst_axis_1e-16_ohm_m2": 12.1}, "structure": {"cell": {"a": 4.489, "c": 12.741}, "sites": [["Sc", "2a", 0, 0, 0], ["Sc", "4e", 0, 0, 0.2489], ["Ta", "2b", 0, 0, 0.5], ["Ru", "8g", 0, 0.5, 0.1206]], "relaxed_in": "r²SCAN", "starting_structure": "a calculated one from the Alexandria database"}, "ground_state": {"method": "r²SCAN", "program": "dft", "energy_above_hull_meV_per_atom": 0, "magnetic_order": "none"}, "notes_on_the_results": {"notes": ["The plasma frequency is 5.86 eV in the ab plane and 5.57 along c, with a root mean square of 5.76. On their own k-mesh, these sums have 0.42 states per eV and atom at the Fermi level.", "The resistivity times λ is 10.6 × 10⁻¹⁶ Ω m² in the ab plane and 12.1 along c, with a harmonic mean of 11.1."]}, "run_times": {"this_property": ["r²SCAN single point with band energies, 2 runs (8 atoms, 400 k-points): 12 s (bands at 65 k-points) and 27 s (bands at 161 k-points) on 4 vCPUs (AMD EPYC).", "r²SCAN single point with band energies, 8 runs (8 atoms, 400 k-points): from 6 s (bands at 320 k-points) to 25 s (bands at 1,308 k-points) on 16 vCPUs (AMD EPYC), summing to 1.8 min.", "BoltzTraP2, band interpolation and Boltzmann transport, 5 runs (8 atoms, 6 bands): from 11 s (65 irreducible k-points) to 50 s (2,616 irreducible k-points) on 4 vCPUs (Intel Xeon), summing to 98 s.", "Together these used 38 vCPU-minutes."]}}